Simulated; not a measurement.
{"formula": "UAsTe", "space_group": "I4/mmm", "property": "electric field gradients and quadrupole couplings", "method": {"name": "r²SCAN", "program": "dft", "known_error": "In our tests on 74 crystals, none a known magnet or with a U, 83 quadrupole couplings lay typically 10% from the measured ones, but small ones can be far off, and in four salts with nearly degenerate d orbitals Fe's Mössbauer splittings were mostly 1.6 to 3 times too large."}, "notes": ["The gradients are for atoms at rest. Vzz is the tensor's principal value of largest size. A coupling is the size of eQVzz/h, for the isotope's tabulated quadrupole moment Q (Stone, IAEA, INDC(NDS)-0833, 2021).", "Spin–orbit coupling is left out, which can move the gradients at and beside U and Te. In our tests it moved some heavy elements' by next to nothing, and Bi's in Bi₂Se₃ by over half.", "The gradients are those of the magnetic state, whose order, uneven filling of the orbitals or slight distortion can give a site a gradient or an asymmetry that the structure's symmetry forbids. Where it makes a site's atoms differ, the largest is given. An NQR line leaves out the hyperfine field of that order, which would split it.", "The remaining notes are on the crystal's structure and ground state.", "A partly filled 5f shell has several states in r²SCAN, and a calculation can end in one that is up to 0.1 eV per atom above the lowest, with another gap and another ranking of the magnetic orders. In our tests, r²SCAN's volumes for metals with moments on uranium ran from 4% too small to 7% too large.", "DFT can miss strong correlation in the 5f bands of uranium, so the real states at the Fermi level may be quite different.", "r²SCAN can give a metal moments that are too large, or that the real one lacks, and can choose the wrong order."], "caution": "Some of these results are doubtful; see the notes after them.", "structure": {"cell": {"a": 4.17, "c": 17.987}, "sites": [["U", "4e", 0, 0, 0.1213], ["As", "4c", 0, 0.5, 0], ["Te", "4e", 0, 0, 0.3127]], "relaxed_in": "r²SCAN", "starting_structure": "a measured one from the Crystallography Open Database"}, "values": {"sites": {"U": {"Vzz_1e21_V_per_m2": null}, "As": {"Vzz_1e21_V_per_m2": -29.0, "asymmetry": 0.66, "Vzz_axis": "along c", "isotope": "75As", "quadrupole_coupling_size_MHz": 218, "highest_NQR_line_MHz": 117}, "Te": {"Vzz_1e21_V_per_m2": -3.65, "asymmetry": 0.18}}}, "ground_state": {"method": "r²SCAN", "program": "dft", "energy_above_hull_meV_per_atom": 0, "magnetic_order": "ferromagnetic", "kind_of_order_is_decided_in_this_method": false}, "notes_on_the_results": {"notes": ["In 10²¹ V/m², Vzz comes out as +3.8 (asymmetry 0.31) at U. That isn't given as a value, since the f shell may be partly filled, and this calculation can't be relied on for which of its orbitals are filled.", "By Löwdin's projections, As's p orbital along the axis of Vzz holds 1.36 electrons, and the two across it 1.01 each on average. These counts move charge from anions to cations, so they compare only between sites with like neighbours, and to about 0.03 electron. In our tests such counts followed large changes of a gradient, but not always those of about 10%.", "At Te, a coarser mesh of k-points may change the gradient by up to a quarter, or by 0.04 × 10²¹ V/m² where it is small.", "The remaining notes are on the crystal's structure and ground state.", "Its volume ends 5% larger than in the measured structure from which it began, which is beyond the usual error.", "The ground state's moments on uranium are the spins alone, without the orbital moments that spin–orbit coupling brings. The real moments on uranium, and their order, may be quite different, and in many such metals they vanish.", "The magnetic order is undecided, since an order that lay near or below parallel spins in rougher runs has no final run on this structure."]}, "run_times": {"this_property": ["r²SCAN single point with electric field gradients, 2 runs (24 atoms, spin-polarised): 3.2 min (144 k-points) and 5.6 min (324 k-points) on 16 vCPUs (AMD EPYC).", "r²SCAN single point (24 atoms, 135 k-points, spin-polarised): 3.6 min on 16 vCPUs (AMD EPYC).", "Together these used 3.3 vCPU-hours."]}}